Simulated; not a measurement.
{"formula": "CuTe", "space_group": "Pmmn", "property": "relaxed structure and ground state", "method": {"name": "optB86b-vdW", "program": "VASP 6.6.1", "in_general": "The crystal is relaxed with density functional theory in VASP, a plane-wave PAW code, using optB86b-vdW, a nonlocal van der Waals functional, with spin. DFT starts from a learned potential's guess (PET-MAD or PET-OMat) where that lies near the starting structure, and from the starting structure too where the guess goes far. A few collinear magnetic orders are tried wherever a moment survives, and the relaxation keeps the starting symmetry unless such an order lowers it. All this is at 0 K, for perfectly ordered crystals, without zero-point energy, spin–orbit coupling or a Hubbard U. VASP gives the energies, forces and stresses, and our own optimiser moves the atoms and the cell, with the stress corrected for the finite cutoff."}, "structure": {"origin_choice": 2, "cell": {"a": 3.208, "b": 3.993, "c": 7.059}, "sites": [["Cu", "2a", 0.25, 0.25, 0.0395], ["Te", "2b", 0.25, 0.75, 0.2764]], "relaxed_in": "optB86b-vdW", "starting_structure": "a measured one from the Crystallography Open Database", "before_relaxation": {"space_group": "Pmmn", "origin_choice": 2, "cell": {"a": 3.155, "b": 4.092, "c": 6.956}, "sites": [["Cu", "2a", 0.25, 0.25, 0.0473], ["Te", "2b", 0.25, 0.75, 0.2787]]}}, "values": {"volume_Å3_per_atom": 22.61, "density_g_per_cm3": 7.02, "formation_energy_eV_per_atom": -0.04, "band_gap_eV": 0.0, "magnetic_order": "none"}, "measured": ["Measured at an unlisted temperature: a = 3.155 Å, b = 4.092 Å and c = 6.956 Å (Pertlik, Mineralogy and Petrology 71, 149, 2001; COD 1526237). The relaxed volume is 0.7% larger. In the measured cell, the relaxed fractional coordinates put every atom within 0.06 Å of its measured place."], "notes_on_the_results": {"notes": ["Relaxed CuTe: space group Pmmn, 4 atoms in the primitive cell, 22.61 Å³ per atom, 7.02 g/cm³", "Neighbours: Cu has 4 Te (2 at 2.60 and 2 at 2.75 Å) and 6 Cu (4 at 2.62 and 2 at 3.21 Å). Te has 4 Cu (2 at 2.60 and 2 at 2.75 Å) and 2 Te at 3.21 Å.", "The strongest bonds, judged by their lengths, form layers, and the shortest contact between those is Te–Te at 4.06 Å.", "Formation energy: −0.040 eV per atom, from fcc Cu (space group Fm-3m) and trigonal Te (space group P3_121).", "Magnetism: no moments. No lower state came from starting with parallel spins.", "Band gap (optB86b-vdW): none, so it is a metal. The density of states at the Fermi level, averaged over about 0.1 eV, is 0.35 per eV per atom."]}, "run_times": {"this_calculation": ["VASP, optB86b-vdW single point, 3 runs (4 atoms, light settings): from 16 s (252 k-points) to 33 s (252 k-points, spin-polarised) on 16 vCPUs, summing to 67 s.", "The learned potential PET-OMat, finite-difference Hessian to precondition DFT's relaxation, 2 runs (4 atoms): 8 to 11 s each on 4 vCPUs (AMD EPYC).", "VASP, optB86b-vdW relaxation, 2 runs (4 atoms): 1.8 min (210 k-points, 7 steps) and 3.1 min (1,200 k-points, 4 steps) on 16 vCPUs (AMD EPYC).", "VASP, optB86b-vdW single point with band energies (4 atoms, 480 k-points, bands at 240 k-points): 46 s on 16 vCPUs (AMD EPYC).", "Together these used 1.8 vCPU-hours."]}}